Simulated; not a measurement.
{"formula": "Cs3PdBr5", "space_group": "P4/mbm", "property": "spin–orbit splittings at the band edges", "method": {"name": "r²SCAN with spin–orbit coupling", "program": "dft", "known_error": "In our tests on 11 semiconductors with no atom heavier than tellurium, r²SCAN's split-off energies were typically 5% under the measured ones (in Carrier and Wei, arXiv:cond-mat/0403409), while its gaps are usually too narrow, and its spin splittings have had only one test against measurement (Sakano et al., arXiv:1205.3005)."}, "notes": ["The bands, and so the gap, were made self-consistent with spin–orbit coupling, with no atom moved.", "The crystal has an inversion, which with time reversal keeps every level twofold, so no band's spins are split.", "Coordinates of k are in the reciprocal axes of the conventional cell.", "The remaining notes are on the crystal's structure and ground state.", "In our tests on compounds of Rh, Ir, Pd, Pt or Au with oxygen or a halogen, the gap in r²SCAN+rVV10 was typically 30 to 50% narrower than HSE06's, which may itself be too wide."], "structure": {"cell": {"a": 9.251, "c": 8.104}, "sites": [["Cs", "2a", 0, 0, 0], ["Cs", "4h", 0.1625, 0.6625, 0.5], ["Pd", "2d", 0, 0.5, 0], ["Br", "2b", 0, 0, 0.5], ["Br", "8k", 0.3645, 0.8645, 0.2084]], "relaxed_in": "r²SCAN+rVV10", "starting_structure": "a calculated one from the Alexandria database"}, "values": {"r²SCAN_gap_without_the_coupling_eV": 1.87, "r²SCAN_gap_with_the_coupling_eV": 1.78, "valence_top_at": "Z", "conduction_bottom_at": "near k = (0.33, 0.33, 0.5)", "valence_spin_splitting_meV": 0, "valence_spin_splitting_coefficient_α_eV_Å": 0, "conduction_spin_splitting_meV": 0, "conduction_spin_splitting_coefficient_α_eV_Å": 0}, "ground_state": {"method": "r²SCAN+rVV10", "program": "dft", "energy_above_hull_meV_per_atom": 26, "magnetic_order": "none"}, "notes_on_the_results": {"notes": ["Without the coupling, neither edge is a threefold level that lies clear of the other bands, so no split-off energy is given."]}, "run_times": {"this_property": ["r²SCAN single point, 2 runs (18 atoms): 20 s (3×3×3 k-mesh) and 26 s (54 k-points) on 4 vCPUs (Intel Xeon).", "r²SCAN single point with band energies, 3 runs (18 atoms, 3×3×3 k-mesh): from 14 s (bands at 27 k-points) to 18 s (bands at 85 k-points) on 16 vCPUs (AMD EPYC), summing to 48 s.", "r²SCAN+SOC single point with band energies (18 atoms, 3×3×3 k-mesh, with a search for the band edges over many further k-points): 21 s on 16 vCPUs (Intel Xeon).", "Together these used 21 vCPU-minutes."]}}